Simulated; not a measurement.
{"pair": "Y–Bi", "atomic_numbers": [39, 83], "series": ["Short-range repulsion between Y and another atom", "Short-range repulsion between Bi and another atom"], "about": "The energy of two neutral atoms as they're pushed together, over that of the separate atoms in the same method. It sets how an ion scatters and slows in plasma etching, sputtering and implantation. Each value is that of the lowest electronic state found with the nuclei at rest. A real collision can be too fast to stay in that state, and can eject electrons, and in a solid the neighbours change the last few eV.", "method": "All-electron calculations in PySCF, spin-unrestricted, with scalar relativity (spin-free X2C), Gaussian nuclei, density fitting and no spin–orbit coupling. The basis is Dyall's uncontracted all-electron triple-zeta one, to which we added even-tempered diffuse functions, and d and f functions in its gaps. It has no counterpoise correction. Of the functionals, r²SCAN is the main one, and only ωB97M-V has a term for dispersion.", "search": "At each distance r²SCAN searched the spins and the numbers of filled σ, π, δ and φ orbitals, in the like double-zeta basis, with real orbitals and the symmetry C2v. It moved one electron at a time, tried the neighbouring distances' configurations and orbitals, and tried opposite spins on the two atoms. The other methods ranked up to twelve of its configurations within 2 eV of its lowest, in that basis. Its own lowest few and each of theirs were then run in the triple-zeta basis, where each method gives its lowest. They all start from r²SCAN's orbitals, so they can miss a state that it puts higher or lacks, as where Hartree–Fock would part the two spins further, or slide into another of the same symmetry. No solution's stability was tested, so one may be a saddle point, and too high. For each free atom, up to eight within 2 eV were run in every method. A d-block atom was also run from every high-spin filling of its s and d orbitals, and of their hybrids. Under about 100 eV, Hartree–Fock then made a like search of its own for the pair, and gives the lower of its two results. MP2 and CCSD(T) weren't run on that search's states.", "correlated_methods": "CCSD(T) is unrestricted MP2 in the triple-zeta basis, plus the difference between CCSD(T) and MP2 in the double-zeta one, without its highest empty orbitals. For the pair it's the lowest over the configurations that are lowest in r²SCAN, ωB97M-V or MP2. A run with an amplitude over 0.6 has broken down, and isn't counted, for the pair or for an atom. CCSD(T) also needs the same Hartree–Fock determinant in both bases. So under 100 eV it isn't given where a jump in the difference between their MP2 correlation energies suggests otherwise, as at about 0.2% of points. MP2 and CCSD(T) correlate the outer 32 of the 122 electrons, and are given only at distances where a gap still lies between those and the rest. In MP2 tests of four heavy pairs that freeze shallow shells, that raised the repulsion by up to 4% at 20 to 110 eV, and by up to 16% at a few eV.", "formulas": "ZBL, Kr–C and Molière aren't calculations of this pair. They're the general screened Coulomb formulas that simulators of sputtering and implantation use, with the last two on Firsov's screening length, as in SDTrimSP's manual (Mutzke et al., report IPP 2019-02).", "numerical_checks": "A sample of 89 pairs was searched again, about twice as widely. Atoms with open d shells are the hardest to search, and there is one such atom in 39 of those pairs, and two in 14. Of the sample's 1845 distances, the second search was over 0.05 eV lower at 5 (at worst by 0.08 eV, for Mg–La at 2.2 Å, or 4% of its energy of 2.11 eV), and the first at 4 (at worst by 0.12 eV, for Br–Zr at 2 Å, or 7.1% of its energy of -1.67 eV). At 24 test geometries of 12 pairs, a much finer grid, exact integrals on the same density, and dropping fewer nearly dependent functions each moved r²SCAN's repulsion by at most 0.004 eV, and at most 0.7%.", "lab_check": "This sort of pair hasn't been checked against measurements, which we have only for pairs of noble gases. Pairs of noble gases missed our check against 26 curves of 14 pairs, which were fitted to the scattering of fast beams between 1954 and 1974, and mostly come from one review (Leonas, Sov. Phys. Usp. 15, 266 (1973)). At the middles of those curves, from 0.4 to 78 eV, r²SCAN's closest approach is off by a mean 5.4% (the mark was 5%, the signed mean is +3.7% and the worst 13%), CCSD(T)'s by 5.4% and the ZBL formula's by 9.7%. In its changes between pairs, of a mean 0.61 Å, r²SCAN is off by 21% (the mark was a third), with the right sign in 219 of the 222 over 0.1 Å.", "doubts": ["All the methods lack spin–orbit coupling, which is strong in Bi. In rough tests of six pairs with W, Pt, Pb or Bi (smeared r²SCAN without spin, in the double-zeta basis), it raised the repulsion by 8 to 48% at 2 to 5 eV, and moved it by up to 5% near 35 eV, and by at most 0.6% over 200 eV. So the last few eV are probably too low, and the free atom's spin needn't be the real one's.", "Some of these results are doubtful; see the notes after them."], "free_atoms_in_r²SCAN": {"Y": {"spin": 1, "highest_filled_level_eV": -3.2}, "Bi": {"spin": 3, "highest_filled_level_eV": -5.56}}, "energies_eV": [{"distance_Å": 0.35, "r²SCAN": 10900.2, "LDA": 10872.2, "PBE0": 10893.6, "ωB97M-V": 10899.7, "Hartree–Fock": 10921.2, "ZBL": 11712.4, "Kr–C": 10394.6, "Molière": 11961.0}, {"distance_Å": 0.4, "r²SCAN": 7515.3, "LDA": 7491.5, "PBE0": 7509.6, "ωB97M-V": 7515.1, "Hartree–Fock": 7533.1, "ZBL": 8039.1, "Kr–C": 7056.6, "Molière": 8495.0}, {"distance_Å": 0.45, "r²SCAN": 5270.6, "LDA": 5252.2, "PBE0": 5266.1, "ωB97M-V": 5270.8, "Hartree–Fock": 5283.1, "ZBL": 5675.1, "Kr–C": 4922.0, "Molière": 6158.7}, {"distance_Å": 0.5, "r²SCAN": 3779.5, "LDA": 3765.0, "PBE0": 3776.2, "ωB97M-V": 3779.8, "Hartree–Fock": 3789.4, "MP2": 3781.7, "CCSD(T)": 3783.1, "ZBL": 4098.2, "Kr–C": 3510.7, "Molière": 4532.9}, {"distance_Å": 0.6, "r²SCAN": 2091.9, "LDA": 2080.3, "PBE0": 2089.3, "ωB97M-V": 2091.9, "Hartree–Fock": 2100.6, "MP2": 2092.8, "CCSD(T)": 2094.3, "ZBL": 2252.7, "Kr–C": 1883.3, "Molière": 2535.9}, {"distance_Å": 0.7, "r²SCAN": 1235.7, "LDA": 1226.3, "PBE0": 1233.9, "ωB97M-V": 1236.1, "Hartree–Fock": 1244.5, "MP2": 1237.4, "CCSD(T)": 1238.8, "ZBL": 1305.5, "Kr–C": 1065.4, "Molière": 1462.2}, {"distance_Å": 0.8, "r²SCAN": 748.6, "LDA": 741.1, "PBE0": 747.2, "ωB97M-V": 749.0, "Hartree–Fock": 756.2, "MP2": 750.0, "CCSD(T)": 751.3, "ZBL": 786.9, "Kr–C": 626.0, "Molière": 861.2}, {"distance_Å": 0.9, "r²SCAN": 464.8, "LDA": 458.9, "PBE0": 463.7, "ωB97M-V": 465.2, "Hartree–Fock": 471.1, "MP2": 465.7, "CCSD(T)": 466.9, "ZBL": 489.5, "Kr–C": 377.9, "Molière": 515.3}, {"distance_Å": 1.0, "r²SCAN": 298.4, "LDA": 293.6, "PBE0": 297.5, "ωB97M-V": 298.8, "Hartree–Fock": 303.9, "MP2": 298.9, "CCSD(T)": 300.1, "ZBL": 312.7, "Kr–C": 232.7, "Molière": 312.3}, {"distance_Å": 1.1, "r²SCAN": 197.7, "LDA": 193.6, "PBE0": 196.9, "ωB97M-V": 198.0, "Hartree–Fock": 202.7, "MP2": 198.0, "CCSD(T)": 199.1, "ZBL": 204.4, "Kr–C": 145.5, "Molière": 191.1}, {"distance_Å": 1.2, "r²SCAN": 134.0, "LDA": 130.4, "PBE0": 133.3, "ωB97M-V": 134.2, "Hartree–Fock": 138.7, "MP2": 134.1, "CCSD(T)": 135.3, "ZBL": 136.5, "Kr–C": 91.95, "Molière": 118.0}, {"distance_Å": 1.3, "r²SCAN": 92.1, "LDA": 88.87, "PBE0": 91.57, "ωB97M-V": 92.34, "Hartree–Fock": 96.48, "MP2": 92.21, "CCSD(T)": 93.29, "ZBL": 92.85, "Kr–C": 58.64, "Molière": 73.31}, {"distance_Å": 1.4, "r²SCAN": 63.35, "LDA": 60.61, "PBE0": 63.1, "ωB97M-V": 63.87, "Hartree–Fock": 67.5, "MP2": 63.54, "CCSD(T)": 64.46, "ZBL": 64.27, "Kr–C": 37.67, "Molière": 45.83}, {"distance_Å": 1.5, "r²SCAN": 43.56, "LDA": 41.15, "PBE0": 43.4, "ωB97M-V": 44.1, "Hartree–Fock": 47.5, "MP2": 43.73, "CCSD(T)": 44.6, "ZBL": 45.18, "Kr–C": 24.34, "Molière": 28.8}, {"distance_Å": 1.6, "r²SCAN": 29.92, "LDA": 27.56, "PBE0": 29.84, "ωB97M-V": 30.2, "Hartree–Fock": 33.62, "MP2": 29.65, "CCSD(T)": 30.48, "ZBL": 32.21, "Kr–C": 15.8, "Molière": 18.18}, {"distance_Å": 1.8, "r²SCAN": 13.61, "LDA": 11.43, "PBE0": 13.4, "ωB97M-V": 13.68, "Hartree–Fock": 16.88, "MP2": 13.28, "CCSD(T)": 13.87, "ZBL": 16.96, "Kr–C": 6.742, "Molière": 7.325}, {"distance_Å": 2.0, "r²SCAN": 5.044, "LDA": 3.264, "PBE0": 4.934, "ωB97M-V": 5.29, "Hartree–Fock": 7.971, "MP2": 5.011, "CCSD(T)": 5.402, "ZBL": 9.286, "Kr–C": 2.914, "Molière": 2.988}, {"distance_Å": 2.2, "r²SCAN": 0.696, "LDA": -0.873, "PBE0": 0.617, "ωB97M-V": 0.999, "Hartree–Fock": 3.312, "MP2": 0.335, "CCSD(T)": 0.899, "ZBL": 5.233, "Kr–C": 1.272, "Molière": 1.232}, {"distance_Å": 2.4, "r²SCAN": -1.312, "LDA": -2.718, "PBE0": -1.348, "ωB97M-V": -0.925, "Hartree–Fock": 1.132, "MP2": -1.638, "CCSD(T)": -1.157, "ZBL": 3.014, "Kr–C": 0.56, "Molière": 0.512}, {"distance_Å": 2.6, "r²SCAN": -1.989, "LDA": -3.303, "PBE0": -1.994, "ωB97M-V": -1.523, "Hartree–Fock": 0.327, "MP2": -2.292, "CCSD(T)": -1.896, "ZBL": 1.764, "Kr–C": 0.248, "Molière": 0.214}], "closest_approach": {"about": "The turning point of a head-on collision with that energy in the centre-of-mass frame, by interpolating each method's energies.", "values": [{"energy_eV": 1, "distance_Å": {"r²SCAN": 2.179, "LDA": 2.091, "PBE0": 2.174, "ωB97M-V": 2.2, "Hartree–Fock": 2.422, "MP2": 2.159, "CCSD(T)": 2.193, "ZBL": 2.817, "Kr–C": 2.259, "Molière": 2.247}, "formulas'_errors_in_%_of_r²SCAN's_distance": {"ZBL": 29.3, "Kr–C": 3.6, "Molière": 3.1}, "of_the_methods_but_Hartree–Fock": {"spread_in_%_of_r²SCAN's_distance": 5.0, "against_ZBL": "all stop the atoms closer together"}}, {"energy_eV": 3, "distance_Å": {"r²SCAN": 2.076, "LDA": 2.009, "PBE0": 2.072, "ωB97M-V": 2.088, "Hartree–Fock": 2.22, "MP2": 2.069, "CCSD(T)": 2.089, "ZBL": 2.402, "Kr–C": 1.993, "Molière": 1.999}, "formulas'_errors_in_%_of_r²SCAN's_distance": {"ZBL": 15.7, "Kr–C": -4.0, "Molière": -3.7}, "of_the_methods_but_Hartree–Fock": {"spread_in_%_of_r²SCAN's_distance": 3.8, "against_ZBL": "all stop the atoms closer together"}}, {"energy_eV": 10, "distance_Å": {"r²SCAN": 1.869, "LDA": 1.827, "PBE0": 1.865, "ωB97M-V": 1.872, "Hartree–Fock": 1.942, "MP2": 1.865, "CCSD(T)": 1.876, "ZBL": 1.975, "Kr–C": 1.707, "Molière": 1.731}, "formulas'_errors_in_%_of_r²SCAN's_distance": {"ZBL": 5.7, "Kr–C": -8.7, "Molière": -7.4}, "of_the_methods_but_Hartree–Fock": {"spread_in_%_of_r²SCAN's_distance": 2.6, "against_ZBL": "all stop the atoms closer together"}}, {"energy_eV": 30, "distance_Å": {"r²SCAN": 1.599, "LDA": 1.579, "PBE0": 1.599, "ωB97M-V": 1.602, "Hartree–Fock": 1.633, "MP2": 1.597, "CCSD(T)": 1.604, "ZBL": 1.621, "Kr–C": 1.452, "Molière": 1.491}, "formulas'_errors_in_%_of_r²SCAN's_distance": {"ZBL": 1.4, "Kr–C": -9.2, "Molière": -6.8}, "of_the_methods_but_Hartree–Fock": {"spread_in_%_of_r²SCAN's_distance": 1.6, "against_ZBL": "all stop the atoms closer together"}}, {"energy_eV": 100, "distance_Å": {"r²SCAN": 1.278, "LDA": 1.269, "PBE0": 1.276, "ωB97M-V": 1.279, "Hartree–Fock": 1.29, "MP2": 1.278, "CCSD(T)": 1.281, "ZBL": 1.28, "Kr–C": 1.182, "Molière": 1.235}, "formulas'_errors_in_%_of_r²SCAN's_distance": {"ZBL": 0.2, "Kr–C": -7.5, "Molière": -3.4}, "of_the_methods_but_Hartree–Fock": {"spread_in_%_of_r²SCAN's_distance": 0.9, "against_ZBL": "they disagree on the sign"}}, {"energy_eV": 300, "distance_Å": {"r²SCAN": 0.999, "LDA": 0.995, "PBE0": 0.998, "ωB97M-V": 0.999, "Hartree–Fock": 1.003, "MP2": 0.999, "CCSD(T)": 1.0, "ZBL": 1.01, "Kr–C": 0.947, "Molière": 1.008}, "formulas'_errors_in_%_of_r²SCAN's_distance": {"ZBL": 1.1, "Kr–C": -5.2, "Molière": 0.9}, "of_the_methods_but_Hartree–Fock": {"spread_in_%_of_r²SCAN's_distance": 0.5, "against_ZBL": "all stop the atoms closer together"}}, {"energy_eV": 1000, "distance_Å": {"r²SCAN": 0.742, "LDA": 0.74, "PBE0": 0.741, "ωB97M-V": 0.742, "Hartree–Fock": 0.743, "MP2": 0.742, "CCSD(T)": 0.742, "ZBL": 0.752, "Kr–C": 0.712, "Molière": 0.771}, "formulas'_errors_in_%_of_r²SCAN's_distance": {"ZBL": 1.4, "Kr–C": -4.1, "Molière": 4.0}, "of_the_methods_but_Hartree–Fock": {"spread_in_%_of_r²SCAN's_distance": 0.3, "against_ZBL": "all stop the atoms closer together"}}, {"energy_eV": 3000, "distance_Å": {"r²SCAN": 0.537, "LDA": 0.537, "PBE0": 0.537, "ωB97M-V": 0.537, "Hartree–Fock": 0.538, "MP2": 0.538, "CCSD(T)": 0.538, "ZBL": 0.551, "Kr–C": 0.524, "Molière": 0.57}, "formulas'_errors_in_%_of_r²SCAN's_distance": {"ZBL": 2.5, "Kr–C": -2.4, "Molière": 6.2}, "of_the_methods_but_Hartree–Fock": {"spread_in_%_of_r²SCAN's_distance": 0.2, "against_ZBL": "all stop the atoms closer together"}}]}, "momentum_transfer_cross_section": {"about": "The classical scattering integral of 1 − cos θ over the impact area, at that energy in the centre-of-mass frame, by our own quadrature. A calculated curve counts only where it's positive, so the pair's attraction is left out. The nuclear stopping is the energy that the moving atom loses to one at rest, integrated over the impact area, and so is that area times half its loss in a head-on collision. It's for the elements' mean masses, and leaves out electronic stopping.", "values": [{"energy_eV": 100, "area_Å²": {"r²SCAN": 5.96, "LDA": 5.88, "PBE0": 5.95, "ωB97M-V": 5.98, "Hartree–Fock": 6.09, "MP2": 5.97, "CCSD(T)": 6.0, "ZBL": 5.92, "Kr–C": 4.96, "Molière": 5.35}, "formulas'_errors_in_%_of_r²SCAN's_area": {"ZBL": -0.8, "Kr–C": -16.8, "Molière": -10.3}, "nuclear_stopping": {"Y on Bi": {"energy_in_the_laboratory_eV": 143, "eV_Å²": {"r²SCAN": 356.0, "ZBL": 353.0}}, "Bi on Y": {"energy_in_the_laboratory_eV": 335, "eV_Å²": {"r²SCAN": 837.0, "ZBL": 830.0}}}}, {"energy_eV": 300, "area_Å²": {"r²SCAN": 3.72, "LDA": 3.69, "PBE0": 3.72, "ωB97M-V": 3.73, "Hartree–Fock": 3.76, "MP2": 3.73, "CCSD(T)": 3.74, "ZBL": 3.74, "Kr–C": 3.27, "Molière": 3.65}, "formulas'_errors_in_%_of_r²SCAN's_area": {"ZBL": 0.6, "Kr–C": -12.1, "Molière": -1.9}, "nuclear_stopping": {"Y on Bi": {"energy_in_the_laboratory_eV": 428, "eV_Å²": {"r²SCAN": 667.0, "ZBL": 671.0}}, "Bi on Y": {"energy_in_the_laboratory_eV": 1005, "eV_Å²": {"r²SCAN": 1570.0, "ZBL": 1580.0}}}}, {"energy_eV": 1000, "area_Å²": {"r²SCAN": 2.09, "LDA": 2.08, "PBE0": 2.09, "ωB97M-V": 2.09, "Hartree–Fock": 2.1, "MP2": 2.09, "CCSD(T)": 2.09, "ZBL": 2.14, "Kr–C": 1.91, "Molière": 2.22}, "formulas'_errors_in_%_of_r²SCAN's_area": {"ZBL": 2.3, "Kr–C": -8.5, "Molière": 6.2}, "nuclear_stopping": {"Y on Bi": {"energy_in_the_laboratory_eV": 1425, "eV_Å²": {"r²SCAN": 1250.0, "ZBL": 1280.0}}, "Bi on Y": {"energy_in_the_laboratory_eV": 3351, "eV_Å²": {"r²SCAN": 2930.0, "ZBL": 3000.0}}}}, {"energy_eV": 3000, "area_Å²": {"r²SCAN": 1.14, "LDA": 1.14, "PBE0": 1.14, "ωB97M-V": 1.14, "Hartree–Fock": 1.15, "MP2": 1.15, "CCSD(T)": 1.15, "ZBL": 1.19, "Kr–C": 1.07, "Molière": 1.28}, "formulas'_errors_in_%_of_r²SCAN's_area": {"ZBL": 4.0, "Kr–C": -6.1, "Molière": 11.4}, "nuclear_stopping": {"Y on Bi": {"energy_in_the_laboratory_eV": 4276, "eV_Å²": {"r²SCAN": 2050.0, "ZBL": 2130.0}}, "Bi on Y": {"energy_in_the_laboratory_eV": 10052, "eV_Å²": {"r²SCAN": 4820.0, "ZBL": 5010.0}}}}]}, "electronic_states": {"about": "In r²SCAN. The screening is the energy as a share of the bare nuclei's repulsion. The spin is the excess of electrons with one spin over those with the other, or 2S. Where S² is well over S(S + 1), the determinant mixes several spin states, and its spin needn't be the true ground state's. Other methods' spins are given where their lowest configuration's differs. A dipole is positive if the second atom's end is. The next configuration's energy is over the lowest's, and is given only where one that was run lies within 1 eV. It has to differ in its numbers of σ, π, δ or φ electrons, or of doubly filled orbitals.", "values": [{"distance_Å": 0.35, "screening": 0.0818, "electrons": "42 σ, 48 π, 24 δ, 8 φ", "spin": 0, "S²": 0.0, "highest_filled_level_eV": -2.85, "dipole_D": -4.93, "spin_in_other_methods": {"Hartree–Fock": 2}, "next_configuration_eV": 0.87, "starts_tried": 17}, {"distance_Å": 0.4, "screening": 0.0645, "electrons": "42 σ, 49 π, 23 δ, 8 φ", "spin": 2, "S²": 2.05, "highest_filled_level_eV": -2.31, "dipole_D": -2.5, "spin_in_other_methods": {"PBE0": 4, "Hartree–Fock": 4}, "next_configuration_eV": 0.07, "starts_tried": 36}, {"distance_Å": 0.45, "screening": 0.0509, "electrons": "43 σ, 50 π, 22 δ, 7 φ", "spin": 6, "S²": 12.0, "highest_filled_level_eV": -3.19, "dipole_D": -1.49, "next_configuration_eV": 0.32, "starts_tried": 25}, {"distance_Å": 0.5, "screening": 0.0405, "electrons": "44 σ, 50 π, 23 δ, 5 φ", "spin": 4, "S²": 6.01, "highest_filled_level_eV": -3.3, "dipole_D": -3.35, "spin_in_other_methods": {"LDA": "2, though it failed on another state, which may be lower"}, "next_configuration_eV": 0.42, "starts_tried": 30}, {"distance_Å": 0.6, "screening": 0.0269, "electrons": "44 σ, 52 π, 22 δ, 4 φ", "spin": 2, "S²": 2.01, "highest_filled_level_eV": -4.52, "dipole_D": -4.95, "next_configuration_eV": 0.18, "starts_tried": 22}, {"distance_Å": 0.7, "screening": 0.0186, "electrons": "44 σ, 52 π, 22 δ, 4 φ", "spin": 2, "S²": 2.01, "highest_filled_level_eV": -4.43, "dipole_D": -4.6, "next_configuration_eV": 0.86, "starts_tried": 20}, {"distance_Å": 0.8, "screening": 0.0128, "electrons": "44 σ, 52 π, 22 δ, 4 φ", "spin": 2, "S²": 2.0, "highest_filled_level_eV": -3.88, "dipole_D": -4.14, "next_configuration_eV": 0.81, "starts_tried": 19}, {"distance_Å": 0.9, "screening": 0.00897, "electrons": "44 σ, 52 π, 22 δ, 4 φ", "spin": 2, "S²": 2.0, "highest_filled_level_eV": -3.7, "dipole_D": -4.13, "next_configuration_eV": 0.79, "starts_tried": 18}, {"distance_Å": 1.0, "screening": 0.0064, "electrons": "44 σ, 52 π, 22 δ, 4 φ", "spin": 2, "S²": 2.0, "highest_filled_level_eV": -3.64, "dipole_D": -4.44, "next_configuration_eV": 0.77, "starts_tried": 19}, {"distance_Å": 1.1, "screening": 0.00466, "electrons": "44 σ, 52 π, 22 δ, 4 φ", "spin": 2, "S²": 2.01, "highest_filled_level_eV": -3.51, "dipole_D": -4.79, "next_configuration_eV": 0.75, "starts_tried": 20}, {"distance_Å": 1.2, "screening": 0.00345, "electrons": "44 σ, 52 π, 22 δ, 4 φ", "spin": 2, "S²": 2.01, "highest_filled_level_eV": -3.26, "dipole_D": -4.96, "next_configuration_eV": 0.69, "starts_tried": 20}, {"distance_Å": 1.3, "screening": 0.00257, "electrons": "44 σ, 52 π, 22 δ, 4 φ", "spin": 2, "S²": 2.01, "highest_filled_level_eV": -2.92, "dipole_D": -4.86, "next_configuration_eV": 0.08, "starts_tried": 18}, {"distance_Å": 1.4, "screening": 0.0019, "electrons": "45 σ, 52 π, 21 δ, 4 φ", "spin": 2, "S²": 2.01, "highest_filled_level_eV": -3.79, "dipole_D": -1.7, "next_configuration_eV": 0.52, "starts_tried": 16}, {"distance_Å": 1.5, "screening": 0.0014, "electrons": "45 σ, 52 π, 21 δ, 4 φ", "spin": 2, "S²": 2.01, "highest_filled_level_eV": -3.8, "dipole_D": -1.8, "spin_in_other_methods": {"MP2": 0, "CCSD(T)": 0}, "next_configuration_eV": 0.91, "starts_tried": 16}, {"distance_Å": 1.6, "screening": 0.00103, "electrons": "45 σ, 52 π, 21 δ, 4 φ", "spin": 2, "S²": 2.01, "highest_filled_level_eV": -3.41, "dipole_D": -1.71, "spin_in_other_methods": {"LDA": 0, "ωB97M-V": 0, "MP2": 0, "CCSD(T)": 0}, "next_configuration_eV": 0.45, "starts_tried": 16}, {"distance_Å": 1.8, "screening": 0.000525, "electrons": "46 σ, 52 π, 20 δ, 4 φ", "spin": 0, "S²": 0.66, "highest_filled_level_eV": -3.91, "dipole_D": -1.18, "spin_in_other_methods": {"Hartree–Fock": 2}, "next_configuration_eV": 0.15, "starts_tried": 18}, {"distance_Å": 2.0, "screening": 0.000216, "electrons": "46 σ, 52 π, 20 δ, 4 φ", "spin": 0, "S²": 0.56, "highest_filled_level_eV": -4.06, "dipole_D": -2.79, "next_configuration_eV": 0.18, "starts_tried": 15}, {"distance_Å": 2.2, "screening": 3.28e-05, "electrons": "46 σ, 52 π, 20 δ, 4 φ", "spin": 0, "S²": 0.05, "highest_filled_level_eV": -4.15, "dipole_D": -4.35, "next_configuration_eV": 0.42, "starts_tried": 15}, {"distance_Å": 2.4, "screening": -6.75e-05, "electrons": "46 σ, 52 π, 20 δ, 4 φ", "spin": 0, "S²": 0.0, "highest_filled_level_eV": -4.4, "dipole_D": -5.54, "next_configuration_eV": 0.62, "starts_tried": 16}, {"distance_Å": 2.6, "screening": -0.000111, "electrons": "46 σ, 52 π, 20 δ, 4 φ", "spin": 0, "S²": 0.0, "highest_filled_level_eV": -4.12, "dipole_D": -6.25, "next_configuration_eV": 0.39, "starts_tried": 15}]}, "convergence_with_the_basis": [{"distance_Å": 0.5, "r²SCAN_eV": {"double_zeta": 3810.0, "triple_zeta": 3779.5, "quadruple_zeta": 3771.8}, "triple_over_quadruple_in_%": 0.2}, {"distance_Å": 1.0, "r²SCAN_eV": {"double_zeta": 301.9, "triple_zeta": 298.4, "quadruple_zeta": 297.2}, "triple_over_quadruple_in_%": 0.4}, {"distance_Å": 1.6, "r²SCAN_eV": {"double_zeta": 30.2, "triple_zeta": 29.92, "quadruple_zeta": 29.7}, "triple_over_quadruple_in_%": 0.7}, {"distance_Å": 2.0, "r²SCAN_eV": {"double_zeta": 5.057, "triple_zeta": 5.044, "quadruple_zeta": 4.988}, "triple_over_quadruple_in_%": 1.1}], "against_VASP": {"about": "How close VASP's PAW files can come. These are other runs than those above: r²SCAN without spin and with Fermi smearing of 0.3 eV, for the pair and its atoms, so that both codes treat spin and occupations alike. The values are free energies. VASP had its PBE-made files, a cubic box of 11 Å and the stated cutoff. Its error is against PySCF with all electrons, and includes those of its frozen cores, its overlapping spheres, its cutoff and its box, and that of PySCF's basis. The box's reached 3.5% in tests with Cs, at 3 eV. VASP's error is given as a percentage only where the all-electron repulsion is over 3 eV. A null is a run that didn't converge or finish, as VASP's may not where its spheres overlap far.", "values": [{"distance_Å": 1.1, "all_electrons_eV": 197.2, "VASP_eV": {"Y_sv and Bi at 400 eV": 69.92, "Y_sv and Bi_d at 400 eV": 134.7, "Y_sv_GW and Bi_sv_GW at 900 eV": 204.9}, "error_in_%": {"Y_sv and Bi at 400 eV": -64.5, "Y_sv and Bi_d at 400 eV": -31.7, "Y_sv_GW and Bi_sv_GW at 900 eV": 3.9}}, {"distance_Å": 1.2, "all_electrons_eV": 133.4, "VASP_eV": {"Y_sv and Bi at 400 eV": 52.85, "Y_sv and Bi_d at 400 eV": 94.02, "Y_sv_GW and Bi_sv_GW at 900 eV": 137.4}, "error_in_%": {"Y_sv and Bi at 400 eV": -60.4, "Y_sv and Bi_d at 400 eV": -29.5, "Y_sv_GW and Bi_sv_GW at 900 eV": 2.9}}, {"distance_Å": 1.3, "all_electrons_eV": 91.4, "VASP_eV": {"Y_sv and Bi at 400 eV": 41.97, "Y_sv and Bi_d at 400 eV": 69.63, "Y_sv_GW and Bi_sv_GW at 900 eV": 93.3}, "error_in_%": {"Y_sv and Bi at 400 eV": -54.1, "Y_sv and Bi_d at 400 eV": -23.8, "Y_sv_GW and Bi_sv_GW at 900 eV": 2.1}}, {"distance_Å": 1.4, "all_electrons_eV": 62.83, "VASP_eV": {"Y_sv and Bi at 400 eV": 34.2, "Y_sv and Bi_d at 400 eV": 51.94, "Y_sv_GW and Bi_sv_GW at 900 eV": 63.74}, "error_in_%": {"Y_sv and Bi at 400 eV": -45.6, "Y_sv and Bi_d at 400 eV": -17.3, "Y_sv_GW and Bi_sv_GW at 900 eV": 1.5}}, {"distance_Å": 1.5, "all_electrons_eV": 43.06, "VASP_eV": {"Y_sv and Bi at 400 eV": 27.64, "Y_sv and Bi_d at 400 eV": 38.03, "Y_sv_GW and Bi_sv_GW at 900 eV": 43.42}, "error_in_%": {"Y_sv and Bi at 400 eV": -35.8, "Y_sv and Bi_d at 400 eV": -11.7, "Y_sv_GW and Bi_sv_GW at 900 eV": 0.8}}, {"distance_Å": 1.6, "all_electrons_eV": 29.29, "VASP_eV": {"Y_sv and Bi at 400 eV": 21.57, "Y_sv and Bi_d at 400 eV": 27.06, "Y_sv_GW and Bi_sv_GW at 900 eV": 29.36}, "error_in_%": {"Y_sv and Bi at 400 eV": -26.3, "Y_sv and Bi_d at 400 eV": -7.6, "Y_sv_GW and Bi_sv_GW at 900 eV": 0.2}}, {"distance_Å": 1.8, "all_electrons_eV": 12.77, "VASP_eV": {"Y_sv and Bi at 400 eV": 11.22, "Y_sv and Bi_d at 400 eV": 12.27, "Y_sv_GW and Bi_sv_GW at 900 eV": 12.75}, "error_in_%": {"Y_sv and Bi at 400 eV": -12.2, "Y_sv and Bi_d at 400 eV": -3.9, "Y_sv_GW and Bi_sv_GW at 900 eV": -0.1}}, {"distance_Å": 2.0, "all_electrons_eV": 4.233, "VASP_eV": {"Y_sv and Bi at 400 eV": 4.166, "Y_sv and Bi_d at 400 eV": 4.182, "Y_sv_GW and Bi_sv_GW at 900 eV": 4.245}, "error_in_%": {"Y_sv and Bi at 400 eV": -1.6, "Y_sv and Bi_d at 400 eV": -1.2, "Y_sv_GW and Bi_sv_GW at 900 eV": 0.3}}, {"distance_Å": 2.2, "all_electrons_eV": -0.108, "VASP_eV": {"Y_sv and Bi at 400 eV": 0.036, "Y_sv and Bi_d at 400 eV": -0.058, "Y_sv_GW and Bi_sv_GW at 900 eV": -0.075}}, {"distance_Å": 2.4, "all_electrons_eV": -2.13, "VASP_eV": {"Y_sv and Bi at 400 eV": -2.022, "Y_sv and Bi_d at 400 eV": -2.074, "Y_sv_GW and Bi_sv_GW at 900 eV": -2.086}}]}, "notes_on_the_results": {"doubts": ["At 1.8 Å a coupled-cluster amplitude is over 0.25, so one determinant describes the pair poorly, and MP2 and CCSD(T) are less sure there."]}, "run_times": ["a free atom's levels in PySCF, in r²SCAN and then Hartree–Fock, to choose its frozen core, 2 runs (1 atoms): 4 to 11 s each on 16 vCPUs (AMD EPYC, Intel Xeon).", "all-electron runs of a free atom in PySCF: a search of its configurations in r²SCAN, and then LDA, PBE0, ωB97M-V, Hartree–Fock, MP2 and CCSD(T), 2 runs (1 atoms): 87 to 101 s each on 16 vCPUs (AMD EPYC).", "all-electron runs of the pair at each distance in PySCF: a search of its configurations in r²SCAN, and then LDA, PBE0, ωB97M-V, Hartree–Fock, MP2 and CCSD(T) (2 atoms): 18,700 s on 32 vCPUs (Intel Xeon).", "a search of the pair's configurations, in all-electron Hartree–Fock in PySCF (2 atoms): 8,574 s on 32 vCPUs (Intel Xeon).", "all-electron runs of a free atom in PySCF, from each high-spin filling of its s and d orbitals: r²SCAN, LDA, PBE0, ωB97M-V, Hartree–Fock, MP2 and CCSD(T) (1 atoms): 120 s on 16 vCPUs (AMD EPYC).", "all-electron r²SCAN single points without spin in PySCF, of the pair and its atoms (2 atoms): 385 s on 16 vCPUs (AMD EPYC)."]}